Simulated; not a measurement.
{"formula": "CaIr2O6", "space_group": "P-31m", "property": "band gap and magnetic moments under pressure", "method": {"name": "r²SCAN, from cells of slightly less and more volume with the shape and atoms relaxed, at 0 K", "program": "dft", "known_error": "In our tests of r²SCAN on nine mostly stiff crystals without moments, the gap's dE/d ln V was on average 1.0 eV from the measured one and its dE/dP 7 meV per GPa, though a soft crystal's error per GPa can be many times that, and those tests say nothing of a magnet's slopes."}, "notes": ["The remaining notes are on the crystal's structure and ground state.", "The ground state's two gaps alone don't show whether spin–orbit coupling has inverted the bands.", "With spin–orbit coupling a gap in r²SCAN is usually too narrow, unless the bands are inverted, so it needn't be nearer the real one than the gap without.", "The magnetic orders were compared without spin–orbit coupling, which is strong on Ir, and can change which is lowest.", "r²SCAN can choose the wrong magnetic order, or give one to a crystal that really has none."], "caution": "Some of these results are doubtful; see the notes after them.", "values": {"gap_slope_with_pressure_meV_per_GPa": -12.8, "gap_slope_with_log_volume_eV": 1.24, "least_direct_gap_slope_with_log_volume_eV": 0.89, "log_moment_slope_with_log_volume": 0.29, "hydrostatic_bulk_modulus_GPa": 96.9}, "structure": {"cell": {"a": 5.214, "c": 4.92}, "sites": [["Ca", "1a", 0, 0, 0], ["Ir", "2d", "1/3", "2/3", 0.5], ["O", "6k", 0.3651, 0, 0.2882]], "relaxed_in": "r²SCAN", "starting_structure": "a calculated one, made by putting other elements into a structure from the Materials Project or the Crystallography Open Database and relaxing it with the learned potential PET-OMat"}, "ground_state": {"method": "r²SCAN", "program": "dft", "energy_above_hull_meV_per_atom": 14, "band_gap_eV": 0.47, "band_gap_with_spin_orbit_eV": 0.21, "magnetic_order": "antiferromagnetic", "kind_of_order_is_decided_in_this_method": false}, "notes_on_the_results": {"notes": ["With 2% less and more volume (steps of 0.02 in ln V), and the shape and atoms relaxed, in the same magnetic order, the pressure changes by +2.02 and −1.86 GPa, which is a bulk modulus of 96.9 GPa. Each 1% of volume changes a by 0.11% and c by 0.79%.", "The r²SCAN gap changes by −26 meV when squeezed and by +23 meV when stretched, so dE/d ln V is 1.24 eV and dE/dP is −12.8 meV per GPa.", "The least direct gap changes by −19 meV when squeezed and by +17 meV when stretched, so its dE/d ln V is 0.89 eV and its dE/dP is −9.2 meV per GPa.", "The integral of the spin density's size, which is 0.38 μB per atom, changes by −0.63% when squeezed and by +0.53% when stretched, so d ln m/d ln V is 0.29.", "A slope of under 1 eV in the volume is within the method's error, so even its sign is unsure.", "Spin–orbit coupling more than halves the gap in r²SCAN, so these values, which leave it out, may be far off.", "The remaining notes are on the crystal's structure and ground state.", "Another structure of this formula, one built by analogy with a form of CaTa₂O₆, in space group Pnma, lies 11 meV per atom below the crystal.", "The magnetic order is undecided, since the states that were compared may fill their orbitals differently.", "In its magnetic order, a distortion strains the crystal by up to 1.4% and shifts atoms by up to 0.02 Å, which is averaged out in the structure that is given.", "Without a U, the gap in r²SCAN of a compound with moments on an open d shell can be several times too narrow.", "By the formula's charges, its Ir has four 5d electrons, and in an octahedron spin–orbit coupling usually leaves such an ion with no moment (J = 0). So the real crystal may well have no moments on Ir, and no order of them. In our tests K₂OsBr₆ and Ba₂YIrO₆ kept their moments even with the coupling, though both are really non-magnetic (Warzanowski et al., doi:10.1103/PhysRevB.108.125120, 2023; and Hammerath et al., arXiv:1707.06027, 2017)."]}, "run_times": {"this_property": ["r²SCAN relaxation in a fixed cell, 7 runs (18 atoms, 160 k-points, spin-polarised): from 24 s (1 step) to 66 s (6 steps) on 16 vCPUs (AMD EPYC), summing to 5.3 min.", "r²SCAN single point with band energies, 3 runs (18 atoms, 160 k-points, bands at 63 k-points, spin-polarised): 17 to 20 s each on 16 vCPUs (AMD EPYC), summing to 55 s.", "Together these used 1.7 vCPU-hours."]}}